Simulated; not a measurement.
{"formula": "Mg5Si2O8F2", "space_group": "P2_1/c", "property": "spin–orbit splittings at the band edges", "method": {"name": "r²SCAN with spin–orbit coupling", "program": "dft", "known_error": "In our tests on 11 semiconductors with no atom heavier than tellurium, r²SCAN's split-off energies were typically 5% under the measured ones (in Carrier and Wei, arXiv:cond-mat/0403409), while its gaps are usually too narrow, and its spin splittings have had only one test against measurement (Sakano et al., arXiv:1205.3005)."}, "notes": ["The bands, and so the gap, were made self-consistent with spin–orbit coupling, with no atom moved.", "The crystal has an inversion, which with time reversal keeps every level twofold, so no band's spins are split.", "The remaining notes are on the crystal's structure and ground state.", "The gap in r²SCAN is typically 20 to 30% too narrow, by our tests."], "structure": {"cell": {"a": 7.784, "b": 4.726, "c": 10.232, "beta": 109.22}, "sites": [["Mg", "2a", 0, 0, 0], ["Mg", "4e", 0.1983, 0.0077, 0.3282], ["Mg", "4e", 0.4202, 0.0077, 0.1128], ["Si", "4e", 0.2041, 0.5768, 0.1443], ["O", "4e", 0.026, 0.725, 0.1678], ["O", "4e", 0.2066, 0.2353, 0.1453], ["O", "4e", 0.2079, 0.7218, 0.9991], ["O", "4e", 0.3762, 0.731, 0.2604], ["F", "4e", 0.3944, 0.2235, 0.9399]], "relaxed_in": "r²SCAN", "starting_structure": "a measured one from the Crystallography Open Database"}, "values": {"r²SCAN_gap_without_the_coupling_eV": 5.97, "r²SCAN_gap_with_the_coupling_eV": 5.97, "valence_top_at": "Γ", "conduction_bottom_at": "Γ", "valence_spin_splitting_meV": 0, "valence_spin_splitting_coefficient_α_eV_Å": 0, "conduction_spin_splitting_meV": 0, "conduction_spin_splitting_coefficient_α_eV_Å": 0}, "ground_state": {"method": "r²SCAN", "program": "dft", "energy_above_hull_meV_per_atom": 0, "magnetic_order": "none"}, "notes_on_the_results": {"notes": ["Without the coupling, neither edge is a threefold level that lies clear of the other bands, so no split-off energy is given."]}, "run_times": {"this_property": ["r²SCAN+SOC single point with band energies (34 atoms, 32 k-points, with a search for the band edges over many further k-points): 26 s on 16 vCPUs (AMD EPYC)."]}}